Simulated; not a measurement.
{"material": "amorphous SiO₂/largely crystalline HfO₂ with an oxide layer of 75% Nb and 25% Dy", "family": "dipole layers between amorphous silica and largely crystalline hafnia", "design": {"dopant": "Dy", "codopant": "Nb", "share": 75}, "added_cations_1e14_per_cm2": {"Dy": 1.81, "Nb": 5.44}, "method": "Learned potentials made this structure. NEP89 quenched the two films, and PET-MAD relaxed them, and then, with every mass set to 25 u, melted the middle of the stack at 5000 K, held it at 3200 K for 4.5 ps, cooled it to 1400 K in 9 ps and then to 100 K, and relaxed it. r²SCAN in our DFT code at 500 eV (PAW, Γ point, dipole correction) then relaxed it for up to 12 steps, towards 0.12 eV/Å. Atoms tagged 0 stayed where the potentials put them, and those tagged 2 moved as one body. The undoped stacks' and crystalline oxides' values were calculated beforehand in our DFT code, with the same PAW files. A threshold shift is the vacuum step of a blank, which is the same stack with a layer of HfO₂, less this stack's. The learned potential is poor for open 4f shells, so it melted Y in place of Dy, and only the DFT relaxation tells the two apart. There Dy is trivalent, with its 4f electrons held in the core, so their levels are left out of the gap.", "check_against_measurements": "This method missed its check: for six elements, differences between mean shifts were 0.32 V off, where 0.25 was allowed and predicting no change gives 0.44. That supports a large change's direction, and not its size. The other quantities are unchecked. Measured with Dy alone, in other stacks: about −0.25 V from a 1 nm cap, of which an unknown share reached the interface (Van Elshocht et al., Journal of Vacuum Science and Technology B 27, 209, 2009). No measured shift was compared for Nb.", "limits": "There is no silicon channel, gate metal or fixed charge, and the layer was put at the interface by hand. The potentials have no explicit long-range electrostatics. PET-MAD's energies favour large dipoles more than r²SCAN's do, so it probably exaggerates differences between layers. The slab's free faces can set its gap. The melt's height is fixed by an assumed volume for each oxide, which the added thickness mostly repeats.", "note": "This is one small glass. Its step scatters from glass to glass by 0.6 to 1.2 V, depending on the layer, so only the mean of many is a prediction. A state's shares are as our DFT code divides it among the atoms, and another division would give other shares.", "caution": "Some of these results are doubtful; see the notes after them.", "zero_of_the_shifts": "The blank only adds HfO₂ to HfO₂, which should shift nothing, yet its vacuum step lies 0.26 ± 0.05 V from that of the stack with no layer, for an unknown cause. So the zero of these shifts is unsure by about that much, and those from the blank were mostly more negative than the measured ones. This layer's mean shift is negative from the blank and positive from the stack with no layer, so the calculation doesn't show which way it moves a threshold.", "threshold_shift_of_all_cells_V": {"mean": -0.151, "standard_error": 0.07, "cells": 128, "mean_from_the_stack_with_no_layer": 0.113}, "r2SCAN": {"vacuum_step_hafnia_less_silica_eV": -2.07, "slab_gap_eV": 3.582, "highest_filled_state_shares": {"Si": 0.01, "O": 0.95, "Hf": 0.02, "Nb": 0.02, "Dy": 0.0}, "lowest_empty_state_shares": {"Si": 0.0, "O": 0.32, "Hf": 0.06, "Nb": 0.62, "Dy": 0.0}, "threshold_shift_V": 0.291, "largest_force_left_eV_per_angstrom": 0.258, "dopants": {"Dy": {"effective_coordination_number": 5.72, "oxygen_bond_angstrom": 2.311, "share_of_its_oxygens_on_Si": 0.0, "share_of_its_oxygens_on_Hf": 0.71}, "Nb": {"effective_coordination_number": 4.51, "oxygen_bond_angstrom": 1.913, "share_of_its_oxygens_on_Si": 0.19, "share_of_its_oxygens_on_Hf": 0.54}}, "Si_O_Si_bridges": 45, "oxygens_on_one_Si": 6, "O_O_bonds": 0}, "structure_from_the_learned_potentials": {"cell_angstrom": [10.5, 10.5, 30.0], "elements": "Si O O Si O O O O O O O O O O Si O O O O Si O Si O Si O O O Si O O Si O Si Si O O O O O Si O O Si Si Si Si Si O O O O O O Si Si O O O Si Si Si Si O O O O O O Si Si O O O O O Hf O O Hf Hf O O O Hf Hf O Hf O Hf O O Hf O O O O O O O O O O Hf Hf O Hf O Hf Hf Hf O O Hf O O O O O O O O Hf O O O O O O Hf O O Hf O Hf Hf O Hf O Hf Hf Hf O O O Nb Nb O Nb Dy O O O O O O O Nb Nb Dy O O O O O O Nb O O O O", "tags": "01100000110010110111111101010010011001101110101111100110110000110000011012222112121222122211122222122121112111112111221112112121122211112221212211111111111111111111111111", "positions_angstrom": [[5.218, 5.362, 8.155], [1.16, 6.242, 11.778], [8.331, 3.664, 9.508], [4.324, 3.213, 6.266], [1.137, 1.319, 6.082], [6.629, 0.207, 6.284], [0.399, 10.289, 8.236], [4.559, 6.758, 7.596], [2.563, 5.044, 9.797], [1.422, 0.912, 11.798], [2.836, 3.386, 5.624], [2.194, 7.564, 6.812], [0.784, 8.142, 10.123], [7.838, 1.337, 8.401], [1.862, 3.61, 9.395], [9.492, 6.066, 10.171], [4.456, 1.588, 6.395], [9.007, 9.235, 9.92], [6.437, 6.958, 11.661], [8.179, 2.219, 12.748], [5.526, 5.413, 9.702], [4.4, 9.83, 9.6], [3.631, 0.271, 10.621], [6.218, 4.339, 13.563], [0.028, 6.51, 5.663], [9.685, 10.366, 12.212], [10.154, 7.907, 7.817], [10.482, 7.022, 11.033], [5.563, 3.87, 5.39], [4.366, 4.037, 7.688], [10.379, 1.197, 11.632], [4.326, 9.26, 6.443], [7.028, 4.199, 6.092], [9.517, 4.74, 9.251], [9.516, 7.778, 12.078], [3.38, 8.829, 8.808], [7.637, 2.713, 6.3], [5.375, 8.97, 10.537], [5.104, 3.53, 14.428], [1.472, 2.885, 6.36], [3.858, 6.494, 11.458], [7.358, 9.321, 12.138], [5.99, 8.495, 11.953], [0.607, 7.782, 6.493], [2.545, 5.566, 11.35], [0.201, 0.11, 6.614], [8.848, 9.167, 11.569], [5.519, 4.576, 12.133], [9.792, 2.413, 12.539], [7.613, 3.623, 13.3], [10.172, 6.255, 15.982], [1.792, 2.91, 7.952], [9.182, 0.542, 6.303], [5.35, 5.878, 11.213], [8.355, 2.051, 9.784], [9.522, 5.233, 7.713], [7.571, 1.843, 11.239], [2.651, 2.611, 10.344], [10.381, 8.952, 9.049], [7.81, 1.194, 6.8], [5.103, 0.162, 6.836], [3.623, 8.076, 7.382], [0.328, 3.936, 9.736], [9.853, 1.476, 10.112], [5.194, 0.178, 8.444], [0.514, 9.245, 5.779], [6.644, 5.122, 7.387], [0.252, 3.848, 5.887], [9.777, 5.136, 6.126], [2.892, 1.436, 11.415], [2.672, 4.422, 12.51], [8.309, 4.967, 5.404], [7.223, 4.672, 20.862], [5.457, 8.462, 22.786], [5.458, 5.743, 22.601], [1.96, 6.997, 24.183], [1.959, 5.744, 22.601], [1.751, 2.343, 14.669], [0.214, 8.708, 19.261], [5.455, 1.742, 24.174], [5.162, 2.101, 18.736], [3.705, 0.449, 24.539], [0.24, 4.618, 20.914], [7.206, 9.58, 23.071], [0.207, 4.335, 23.089], [1.954, 3.217, 22.792], [5.116, 0.617, 17.154], [7.203, 2.889, 24.609], [8.954, 1.742, 24.177], [8.956, 3.22, 22.796], [2.645, 9.107, 14.825], [3.657, 3.37, 19.375], [1.923, 2.158, 18.859], [7.206, 8.144, 24.605], [1.95, 0.494, 22.588], [8.961, 5.748, 22.607], [8.953, 0.495, 22.588], [1.959, 8.464, 22.785], [9.112, 4.717, 18.879], [0.204, 2.889, 24.61], [5.455, 0.491, 22.587], [3.605, 4.59, 21.002], [3.706, 4.332, 23.081], [1.919, 0.799, 20.496], [3.663, 7.138, 20.699], [7.233, 8.633, 19.293], [3.708, 8.146, 24.604], [0.164, 3.367, 19.218], [5.463, 6.035, 20.49], [8.953, 5.927, 20.44], [5.842, 10.14, 18.832], [3.834, 9.793, 20.736], [5.458, 6.996, 24.184], [5.387, 7.602, 19.027], [0.224, 1.929, 20.746], [0.232, 7.148, 20.57], [7.203, 0.447, 24.544], [3.71, 5.7, 24.556], [8.98, 7.422, 18.694], [7.178, 9.83, 20.951], [0.188, 9.912, 20.946], [3.708, 9.58, 23.067], [3.687, 1.886, 20.784], [6.58, 4.485, 16.89], [7.208, 5.701, 24.561], [7.277, 7.154, 20.637], [8.958, 8.467, 22.793], [8.943, 9.874, 19.012], [8.95, 0.844, 20.439], [5.457, 3.216, 22.79], [0.215, 5.701, 24.564], [1.953, 1.742, 24.176], [7.958, 1.182, 13.961], [5.502, 0.808, 20.485], [8.488, 0.57, 15.726], [7.179, 1.88, 20.547], [0.208, 9.582, 23.069], [0.202, 0.447, 24.545], [8.96, 6.999, 24.19], [1.978, 6.032, 20.5], [7.206, 4.334, 23.086], [0.276, 8.587, 17.215], [3.704, 2.89, 24.605], [0.212, 8.145, 24.603], [3.617, 8.579, 19.119], [6.125, 6.049, 16.168], [2.793, 4.656, 15.365], [4.297, 8.713, 15.062], [7.206, 3.368, 18.788], [5.383, 10.209, 15.403], [6.535, 5.741, 14.354], [2.132, 7.354, 18.712], [4.408, 6.903, 16.002], [5.175, 4.724, 19.029], [3.628, 1.927, 12.746], [3.325, 1.525, 16.71], [1.478, 1.961, 16.461], [9.288, 7.695, 16.65], [1.659, 5.69, 16.821], [9.124, 2.137, 18.832], [8.635, 9.114, 15.566], [3.979, 9.246, 17.383], [5.047, 8.516, 13.268], [7.063, 1.262, 16.875], [7.23, 7.347, 16.882], [3.22, 3.438, 13.986], [0.727, 3.586, 17.049], [1.934, 9.864, 19.083], [2.052, 4.756, 18.888], [10.414, 0.942, 16.302]]}, "structure_after_r2SCAN": {"cell_angstrom": [10.5, 10.5, 30.0], "elements": "Si O O Si O O O O O O O O O O Si O O O O Si O Si O Si O O O Si O O Si O Si Si O O O O O Si O O Si Si Si Si Si O O O O O O Si Si O O O Si Si Si Si O O O O O O Si Si O O O O O Hf O O Hf Hf O O O Hf Hf O Hf O Hf O O Hf O O O O O O O O O O Hf Hf O Hf O Hf Hf Hf O O Hf O O O O O O O O Hf O O O O O O Hf O O Hf O Hf Hf O Hf O Hf Hf Hf O O O Nb Nb O Nb Dy O O O O O O O Nb Nb Dy O O O O O O Nb O O O O", "tags": "01100000110010110111111101010010011001101110101111100110110000110000011012222112121222122211122222122121112111112111221112112121122211112221212211111111111111111111111111", "positions_angstrom": [[5.218, 5.362, 8.155], [1.222, 6.272, 11.81], [8.339, 3.708, 9.484], [4.324, 3.213, 6.266], [1.137, 1.319, 6.082], [6.629, 0.207, 6.284], [0.399, 10.289, 8.236], [4.559, 6.758, 7.596], [2.56, 5.056, 9.789], [1.377, 0.935, 11.667], [2.836, 3.386, 5.624], [2.194, 7.564, 6.812], [0.811, 8.158, 10.114], [7.838, 1.337, 8.401], [1.885, 3.608, 9.392], [9.56, 6.071, 10.19], [4.456, 1.588, 6.395], [9.022, 9.233, 9.933], [6.492, 6.902, 11.632], [8.159, 2.401, 12.695], [5.542, 5.387, 9.69], [4.424, 9.804, 9.584], [3.657, 0.208, 10.639], [6.13, 4.345, 13.562], [0.028, 6.51, 5.663], [9.662, 10.42, 12.225], [10.154, 7.907, 7.817], [10.538, 7.041, 11.047], [5.563, 3.87, 5.39], [4.366, 4.037, 7.688], [10.331, 1.246, 11.599], [4.326, 9.26, 6.443], [7.028, 4.199, 6.092], [9.556, 4.752, 9.255], [9.582, 7.813, 12.095], [3.38, 8.829, 8.808], [7.637, 2.713, 6.3], [5.471, 8.922, 10.419], [5.157, 3.3, 14.348], [1.472, 2.885, 6.36], [3.91, 6.484, 11.437], [7.376, 9.292, 12.121], [6.035, 8.449, 11.854], [0.607, 7.782, 6.493], [2.59, 5.569, 11.344], [0.201, 0.11, 6.614], [8.878, 9.186, 11.58], [5.519, 4.482, 12.066], [9.769, 2.52, 12.446], [7.625, 3.802, 13.322], [9.938, 6.314, 15.37], [1.792, 2.91, 7.952], [9.182, 0.542, 6.303], [5.385, 5.829, 11.206], [8.318, 2.1, 9.762], [9.522, 5.233, 7.713], [7.519, 1.974, 11.219], [2.742, 2.611, 10.297], [10.381, 8.952, 9.049], [7.81, 1.194, 6.8], [5.103, 0.162, 6.836], [3.623, 8.076, 7.382], [0.347, 3.913, 9.747], [9.791, 1.479, 10.085], [5.194, 0.178, 8.444], [0.514, 9.245, 5.779], [6.644, 5.122, 7.387], [0.252, 3.848, 5.887], [9.777, 5.136, 6.126], [2.873, 1.398, 11.345], [2.771, 4.419, 12.488], [8.309, 4.967, 5.404], [6.974, 4.98, 20.157], [5.304, 8.78, 22.13], [5.305, 6.061, 21.946], [1.807, 7.316, 23.528], [1.806, 6.062, 21.946], [1.432, 2.576, 14.191], [0.074, 8.981, 18.568], [5.302, 2.06, 23.519], [5.041, 2.538, 18.158], [3.552, 0.767, 23.884], [0.1, 4.961, 20.293], [7.053, 9.898, 22.416], [0.054, 4.653, 22.434], [1.801, 3.536, 22.137], [4.981, 0.976, 16.489], [7.05, 3.208, 23.954], [8.8, 2.06, 23.522], [8.803, 3.539, 22.141], [2.472, 9.153, 14.272], [3.494, 3.734, 18.64], [1.824, 2.505, 18.195], [7.053, 8.462, 23.95], [1.797, 0.812, 21.933], [8.808, 6.067, 21.952], [8.8, 0.814, 21.933], [1.806, 8.782, 22.13], [8.954, 5.019, 18.287], [0.051, 3.207, 23.955], [5.302, 0.81, 21.932], [3.57, 4.92, 20.284], [3.553, 4.65, 22.426], [1.773, 1.137, 19.86], [3.518, 7.485, 20.141], [7.04, 8.947, 18.664], [3.555, 8.464, 23.949], [0.02, 3.728, 18.59], [5.275, 6.364, 19.824], [8.765, 6.26, 19.81], [5.57, 10.468, 18.258], [3.633, 10.162, 20.145], [5.304, 7.314, 23.529], [5.198, 7.968, 18.436], [0.1, 2.256, 20.113], [0.076, 7.477, 19.933], [7.05, 0.766, 23.889], [3.557, 6.019, 23.901], [8.774, 7.709, 18.185], [7.077, 10.132, 20.293], [-0.008, 10.215, 20.278], [3.554, 9.899, 22.412], [3.51, 2.258, 20.116], [6.601, 4.54, 16.373], [7.054, 6.019, 23.906], [7.066, 7.474, 20.027], [8.804, 8.785, 22.138], [8.778, 10.195, 18.237], [8.836, 1.098, 19.784], [5.304, 3.535, 22.135], [0.062, 6.02, 23.909], [1.8, 2.06, 23.521], [7.958, 1.325, 13.878], [5.332, 1.196, 19.855], [8.442, 0.652, 15.607], [7.073, 2.144, 19.951], [0.055, 9.901, 22.414], [0.049, 0.766, 23.89], [8.806, 7.317, 23.534], [1.819, 6.384, 19.87], [7.053, 4.653, 22.431], [0.136, 8.45, 16.624], [3.551, 3.208, 23.95], [0.058, 8.463, 23.948], [3.464, 8.951, 18.558], [5.673, 6.072, 16.169], [2.838, 4.583, 15.333], [4.086, 8.837, 14.74], [7.18, 3.526, 18.164], [5.238, 10.396, 14.922], [5.966, 5.805, 14.284], [1.999, 7.727, 18.189], [3.95, 7.088, 15.736], [4.826, 5.351, 18.053], [3.576, 1.829, 12.723], [3.247, 1.953, 15.947], [1.278, 2.294, 15.983], [9.018, 7.662, 16.114], [1.602, 6.104, 16.183], [9.05, 2.393, 18.2], [8.425, 9.206, 15.226], [3.738, 9.595, 16.81], [5.0, 8.492, 13.088], [6.954, 1.516, 16.558], [6.957, 7.375, 16.517], [3.252, 3.328, 13.921], [0.426, 3.875, 16.508], [1.744, 10.222, 18.44], [1.84, 5.123, 18.257], [10.382, 1.077, 16.013]]}, "notes_on_the_results": {"known_limit": "Where our DFT code holds a lanthanide's 4f shell in the core, it uses pslibrary's PAW files with an added f projector. That projector was set by agreement with VASP, so a repeat in VASP isn't wholly independent. "}, "run_times": ["melt and quench of 2 cells with the learned potential PET-MAD, 64 runs (170 atoms): 2,602 to 6,623 s each on 4 vCPUs (AMD EPYC, Intel Xeon).", "r²SCAN relaxation in our DFT code, 128 runs (170 atoms): 112 to 731 s each on 16 vCPUs (AMD EPYC, Intel Xeon).", "HSE06 single point in our DFT code, 4 runs (170 atoms): 587 to 910 s each on 16 vCPUs (AMD EPYC, Intel Xeon)."]}